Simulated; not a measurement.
{"fragment": "I2", "formula": "I2", "face": "Al₃Sc(111)", "about": "Part of a network of reactions for the thermal atomic layer deposition of Al3Sc on itself. The slab was cut from the crystal at rev-vdW-DF2's lattice (a = 4.094 Å), and is 7.3 Å thick, with its lowest 50% of atoms held and Al and Sc outermost. In rev-vdW-DF2 it had the lowest surface energy of 9 endings of 5 low-index faces that aren't polar, each in its smallest cell, at chemical potentials midway between those of the film's equilibria with its two neighbouring solids. In rev-vdW-DF2's tests of this slab with Cl, CO and an adatom, a finer k-mesh than the energies' moved an energy of adsorption by up to 0.03 eV (2.3%), a wider cell (where the site was the same) by 0.04 eV (2.8%), and more held layers by 0.11 eV (7.6%), where the percentages are of those energies' mean size.", "method": "Plane-wave PAW DFT. rev-vdW-DF2 made the structures and vibrations, from starts that learned potentials proposed, and r²SCAN+rVV10, optB88-vdW and RPBE are single points on those structures. optB88-vdW is close kin to rev-vdW-DF2, so their agreement shows little, and RPBE has no dispersion, so it binds large fragments too weakly. A star marks what is adsorbed. Each fragment is alone in its cell on a clean face, where a film that grows is crowded and rough. Energies are electronic, with no zero-point energy unless they say so. The slab is Al48Sc16, with its lowest 32 atoms held, in a cell of 1.16 nm² by 25 Å, with a dipole correction. Its k-mesh is 2×2 shifted for structures and 3×3 shifted for energies, which are extrapolated from a Gaussian smearing of 0.2 eV. Each energy had a search for lower electronic states. rev-vdW-DF2's also tested for a magnet, and the other methods have spin only where it found one. Free molecules and solids were relaxed in rev-vdW-DF2 too, in cells and meshes of their own, and each method has one cutoff for them and the slab. Atoms count as bonded within 1.22 times the sum of their covalent radii plus 0.1 Å, and hollows of different stacking aren't told apart. Wavenumbers are with the slab held still, so by the reduced mass the stretch of a bond to one of its atoms is too low, by up to about half where that atom is much the lighter.", "search": "The learned potential PET-MAD relaxed 40 starts, which were made by docking it at random sites. It then tried 16 changes to the lowest. Another learned potential relaxed 48 more starts. DFT relaxed 2 of the proposed structures.", "known_errors": ["Against 9 binding energies of H, O and small molecules on Ru, Rh and Ir, derived from measurements, the mean absolute error was 0.33 eV (29% of the mean size) in rev-vdW-DF2, 0.49 (43%) in r²SCAN+rVV10, 0.33 (29%) in optB88-vdW and 0.29 (25%) in RPBE. In rev-vdW-DF2, all of them were too strong. RPBE's error is mostly that of NH₃ and two alkanes, which it binds too weakly or not at all. In rev-vdW-DF2, 7 differences between them of over 0.2 eV (0.61 on average) were 25% off, and 100% had the right sign. So rev-vdW-DF2 missed our pass mark (0.2 eV and 25%, with differences under 50% off and 85% right in sign). Trends between faces are barely tested. No measured case had a halogen, a precursor or a large ligand, or was on Mo or a compound.", "A random 75 early fragments were searched again, about three times as hard and from another seed. In rev-vdW-DF2 that found a state over 0.1 eV lower (3% of a mean formation energy) in 6 of them, by at most 0.8 eV. The larger ones among them had had about 50 to 65 starts on PET-MAD, where later ones have 112."], "first_starts_that_became_something_else_on_PET-MAD": {"2 I*": 31}, "outcome": "No minimum was found in which it stays whole. In rev-vdW-DF2 the lowest of its starts relaxed to 2 I*.", "run_times": ["a search for a fragment's poses with the learned potential PET-MAD (66 atoms): 136 s on 16 vCPUs (Intel Xeon).", "relaxations with a learned potential, and not DFT (66 atoms): 8 s on one shared H100.", "rev-vdW-DF2 relaxation of a slab, 3 runs (64 to 66 atoms): 17 to 146 s each on 16 vCPUs (AMD EPYC).", "rev-vdW-DF2 single point on a slab, with a search for lower electronic states, 2 runs (64 atoms): 14 to 118 s each on 16 vCPUs (AMD EPYC).", "r²SCAN+rVV10 single point on a slab, with a search for lower electronic states (64 atoms): 59 s on 16 vCPUs (AMD EPYC).", "optB88-vdW single point on a slab, with a search for lower electronic states (64 atoms): 23 s on 16 vCPUs (AMD EPYC).", "RPBE single point on a slab, with a search for lower electronic states (64 atoms): 12 s on 16 vCPUs (AMD EPYC)."]}